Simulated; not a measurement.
{"formula": "Nd2CoPtO6", "space_group": "P2_1/c", "property": "lattice thermal conductivity", "of": {"temperature_K": 300}, "method": {"name": "the phonons' Boltzmann equation with three-phonon, four-phonon and isotope scattering but none by spins, and wave-like tunnelling between branches, on forces from r²SCAN+U", "program": "Our DFT code, phono3py 4.13 and FourPhonon 1.3, with our own scripts for the force constants", "known_error": "In our test of r²SCAN near 300 K on 44 crystals that are bonded in three dimensions, it lay typically 13% above single crystals' measured values and 50% above polycrystals', and one in ten was off by a factor of 2. None of those was a metal or a magnet, or held hydrogen."}, "notes": ["The crystal is taken as perfectly ordered, and any mixing of its elements on one kind of site, as in a solid solution, would usually lower the conductivity, and greatly if their masses differ widely.", "The conductivity is a mean over directions, for the perfect lattice as it is at 0 K, whether or not that survives to this temperature.", "The force constants were fitted to the forces in 36 randomly displaced supercells, with Born charges found by perturbation theory in our DFT code with PBEsol+U, on the crystal as relaxed in that, with a U of 3.32 eV on Co.", "The forces are those of the antiferromagnetic state that was calculated, at 0 K. Heat that the spins carry is left out, and so is their scattering of phonons. That scattering would lower the lattice's part, above all where the spins are disordered. In our test at 300 K, MnF₂, MnO and MnTe, and NiO and Fe₂O₃ with a U, came out at 0.7 to 1.4 times their measured conductivities, but Cr₂O₃ at 3.4 times.", "The strongest bonds set the cubic forces' share, which says little of a loosely held atom.", "The carriers' medians are weighted by the heat that each mode carries, and that of the free path needn't be the product of the other two. These medians follow whichever modes still carry the heat, so more scattering can raise them.", "Branches are counted from the lowest at each wavevector.", "The phonons' mesh has 315 wavevectors, and a listed mode's share of the heat is that of all its equivalent wavevectors together. The modes nearest Γ also stand for the longer waves that the mesh misses, so their shares, and those of the lowest frequencies, depend on the mesh.", "Tunnelling between branches is in the conductivity, and is left out of the shares of the heat and of the medians.", "The 4f levels of Nd, which scatter phonons and hold heat in a real crystal, are left out.", "The heat capacity and the diffusivity too are the vibrations' alone.", "Wavevectors q are in the reciprocal axes of the conventional cell.", "Our tests of these vibrations against measurement had no crystal with a partly filled 4f shell in the core.", "The values leave out spin–orbit coupling.", "The remaining notes are on the crystal's structure and ground state.", "Nd is calculated as trivalent, with its 4f electrons held in the core, so their moment and levels are left out. Its PAW file is pslibrary's, regenerated with an added f projector that was set by agreement with VASP.", "VASP's runs for spin–orbit coupling didn't start from the ground state's filling of the orbitals, and with a U they may have ended in others.", "In our tests on oxides, the gap in r²SCAN with a U missed measured ones by 0.5 eV on average, and was about as often too wide as too narrow.", "The ground state's values with spin–orbit coupling are our DFT code's without it, plus the changes that VASP finds in r²SCAN+U, since our DFT code can't add it with our PAW files that hold 4f electrons in the core.", "r²SCAN+U can choose the wrong magnetic order, or give one to a crystal that really has none."], "caution": "Some of these results are doubtful; see the notes after them.", "structure": {"cell": {"a": 5.44, "b": 5.801, "c": 9.505, "beta": 124.87}, "sites": [["Nd", "4e", 0.2695, 0.067, 0.7501], ["Co", "2a", 0, 0, 0], ["Pt", "2d", 0.5, 0, 0.5], ["O", "4e", 0.151, 0.0314, 0.2511], ["O", "4e", 0.2469, 0.6953, 0.0498], ["O", "4e", 0.363, 0.2047, 0.0524]], "relaxed_in": "r²SCAN+U (U = 2.3 eV on Co)", "starting_structure": "a calculated one from the Open Quantum Materials Database"}, "values": {"conductivity_W_per_m_K": 5.5, "conductivity_by_axis_W_per_m_K": {"a": 5.5, "b": 5.1, "c": 6.2}, "principal_conductivities_W_per_m_K": [5.1, 5.3, 6.2], "isotopically_pure_conductivity_W_per_m_K": 5.6, "conductivity_in_100_nm_grains_W_per_m_K": 3.6, "conductivity_by_axis_within_one_100_nm_grain_W_per_m_K": {"a": 3.5, "b": 3.5, "c": 4.0}, "frequency_below_which_heat_is_carried_in_100_nm_grains_cm-1": {"50%": 65, "90%": 175}, "percent_of_heat_by_the_lowest_three_branches_in_100_nm_grains": 65, "lattice_thermal_diffusivity_mm2_per_s": 2.0, "isochoric_heat_capacity_MJ_per_m3_K": 2.71, "heat_carriers": {"median_free_path_nm": 42, "median_speed_km_per_s": 2.6, "median_lifetime_ps": 16, "percent_of_heat_capacity_that_carries_half_the_heat": 0.66}, "frequency_below_which_heat_is_carried_cm-1": {"50%": 57, "90%": 148}, "percent_of_heat_by_frequency_cm-1": {"0 to 50": 44, "50 to 100": 40, "100 to 150": 6, "150 to 200": 3, "200 to 250": 1, "250 to 300": 1, "over 300": 4}, "percent_of_heat_by_branch": {"1": 21, "2": 24, "3": 31, "4": 4, "5": 3, "6": 1, "7 to 60": 16}, "modes_that_carry_the_most_heat": [{"branch": 3, "at": "q = (1/9, 0, −1/5)", "equivalent_wavevectors": 2, "frequency_cm-1": 42, "speed_km_per_s": 5.2, "lifetime_ps": 55, "percent_of_heat": 5.2}, {"branch": 3, "at": "q = (1/9, 0, 0)", "equivalent_wavevectors": 2, "frequency_cm-1": 43, "speed_km_per_s": 5.0, "lifetime_ps": 38, "percent_of_heat": 3.5}, {"branch": 3, "at": "q = (0, 1/7, 1/5)", "equivalent_wavevectors": 4, "frequency_cm-1": 66, "speed_km_per_s": 5.1, "lifetime_ps": 20, "percent_of_heat": 3.4}, {"branch": 3, "at": "q = (1/9, 1/7, 0)", "equivalent_wavevectors": 4, "frequency_cm-1": 62, "speed_km_per_s": 5.0, "lifetime_ps": 21, "percent_of_heat": 3.4}, {"branch": 3, "at": "q = (0, 1/7, 0)", "equivalent_wavevectors": 2, "frequency_cm-1": 42, "speed_km_per_s": 4.9, "lifetime_ps": 33, "percent_of_heat": 3.2}, {"branch": 3, "at": "q = (1/9, 1/7, −1/5)", "equivalent_wavevectors": 4, "frequency_cm-1": 62, "speed_km_per_s": 5.1, "lifetime_ps": 19, "percent_of_heat": 3.2}, {"branch": 2, "at": "q = (0, 0, 1/5)", "equivalent_wavevectors": 2, "frequency_cm-1": 26, "speed_km_per_s": 3.0, "lifetime_ps": 66, "percent_of_heat": 2.3}, {"branch": 3, "at": "q = (0, 0, 1/5)", "equivalent_wavevectors": 2, "frequency_cm-1": 46, "speed_km_per_s": 5.2, "lifetime_ps": 21, "percent_of_heat": 2.1}], "heat_capacity_weighted_anharmonic_linewidth_percent_of_frequency": 2.1, "cubic_forces_at_classical_thermal_displacements_percent_of_harmonic": 16, "four_phonon_percent_of_heat_carrying_phonons_scattering": 4, "tunnelling_percent_of_conductivity": 6}, "ground_state": {"method": "r²SCAN+U", "program": "our DFT code", "energy_above_hull_meV_per_atom": 0, "magnetic_order_without_4f_moments": "antiferromagnetic"}, "notes_on_the_results": {"notes": ["Those differ slightly, which adds to the error of any difference between the runs, and can by itself fail a check.", "The direction of the lowest principal value lies along b.", "The conductivity would be 4% higher without four-phonon scattering, and unchanged in the relaxation-time approximation.", "Our own correction for the longest sound waves, which phono3py's mesh samples poorly, gives 16% of the conductivity.", "The grains' walls are taken to scatter every phonon. The conductivity in grains includes 0.35 W/(m K) of tunnelling, which was calculated again with the walls' scattering added to the modes' widths. The values by axis within one grain include tunnelling.", "Tunnelling isn't calculated again for the mean values without four-phonon scattering and with one isotope of each element, but is held at 0.34 W/(m K).", "By the fitted force constants, the lowest optical mode at Γ is 83 cm⁻¹, with 66% of its kinetic energy on Nd, 22% on Pt and 10% on O; and the lowest mode of the waves that double the cell, at q = (0, 0, 1/2), is 54 cm⁻¹, moving the atoms mostly along a, with 51% of its kinetic energy on Nd, 28% on Pt and 14% on O. A mode can be low because its atoms are heavy, so these shares needn't show which atom is held most loosely.", "A separate calculation of its harmonic spectrum, by frozen waves, found no imaginary mode at its own wavevectors."]}, "run_times": {"this_property": ["Drawing of randomly displaced supercells: 3 s on 4 vCPUs (AMD EPYC).", "Our DFT code, r²SCAN+U single point, 28 runs (spin-polarised): from 2.2 min (120 atoms, 4 k-points) to 43 min (200 atoms, 6 k-points) on 16 vCPUs, summing to 5.8 h.", "Our DFT code, r²SCAN+U single point (200 atoms, 1 k-point, spin-polarised): 4.6 min on 32 vCPUs (Intel Xeon).", "Our DFT code, r²SCAN+U single point, with its SCF unconverged, 2 runs (200 atoms, spin-polarised): 34 min (4 k-points) and 59 min (6 k-points) on 32 vCPUs (Intel Xeon).", "Our DFT code, r²SCAN+U single point, with its SCF unconverged, 9 runs (spin-polarised): from 22 min (120 atoms, 4 k-points) to 2.7 h (160 atoms, 6 k-points) on 16 vCPUs (Intel Xeon), summing to 9.1 h.", "Our DFT code, r²SCAN+U single point, 11 runs (spin-polarised): from 36 min (160 atoms, 3 k-points) to 4.2 h (200 atoms, 6 k-points) on 32 vCPUs (Intel Xeon), summing to 18 h.", "Our DFT code, PBEsol+U single point, 3 runs (40 atoms, spin-polarised): from 37 s (24 k-points) to 42 s (80 k-points) on 16 vCPUs, summing to 2.0 min.", "Our DFT code, PBEsol+U search for the lowest filling of the orbitals (40 atoms, 9 k-points, spin-polarised, light settings): 4.8 min on 4 vCPUs (Intel Xeon).", "Our DFT code, PBEsol+U relaxation (40 atoms, 24 k-points, spin-polarised, 8 steps): 3.4 min on 16 vCPUs (Intel Xeon).", "Our DFT code, PBEsol+U single point with band energies, 3 runs (40 atoms, 80 k-points, spin-polarised): from 33 s (bands at 20 k-points) to 83 s (bands at 26 k-points) on 16 vCPUs, summing to 2.8 min.", "Our DFT code, PBEsol+U DFPT permittivity and Born charges with their ground state (40 atoms, 32 k-points, 128-point k-mesh for the field's response in a reduced basis, spin-polarised): 11 min on 32 vCPUs (Intel Xeon).", "phono3py and FourPhonon, phonon Boltzmann transport with three-phonon scattering and randomly sampled four-phonon processes, after a fit of force constants to given forces (20 atoms, 315 three-phonon q-points): 5.0 min on 16 vCPUs (AMD EPYC).", "Together these used 879 vCPU-hours."]}}